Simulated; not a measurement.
{"formula": "Cu2HfSe3", "space_group": "C2/m", "property": "band gap", "method": {"name": "HSE06, without phonons or spin–orbit coupling, but for the values that name the coupling", "program": "dft", "known_error": "In our tests on nine compounds of Cu with an early transition metal, HSE06 was usually too wide, by 0.3 eV on average, and in two such oxides of Ag it was within 0.25."}, "notes": ["HSE06's band edges were sought on its k-mesh, at points where the ground state's bands lie at or near their edges, and where its own levels pointed to a narrower gap. So a place that symmetry doesn't fix is usually taken from those bands, and is only rough.", "The change that spin–orbit coupling makes to the gap is from HSE06 made self-consistent with it.", "Coordinates of k are in the reciprocal axes of the conventional cell."], "values": {"band_gap_eV": 1.27, "gap_type": "indirect", "valence_top_at": "Γ", "conduction_bottom_at": "zone-boundary point k = (0, 0, 0.5)", "least_direct_gap_eV": 1.48, "least_direct_gap_at": "near k = (0.09, 0, 0.46)", "band_gap_with_spin_orbit_eV": 1.21, "least_direct_gap_with_spin_orbit_eV": 1.46}, "structure": {"cell": {"a": 19.151, "b": 3.855, "c": 6.842, "beta": 96.83}, "sites": [["Cu", "4i", 0.045, 0, 0.1596], ["Cu", "4i", 0.2906, 0, 0.5587], ["Hf", "4i", 0.3524, 0, 0.9525], ["Se", "4i", 0.0848, 0, 0.8328], ["Se", "4i", 0.2459, 0, 0.2153], ["Se", "4i", 0.4161, 0, 0.6451]], "relaxed_in": "r²SCAN", "starting_structure": "a calculated one, made by putting other elements into a structure from the Materials Project or the Crystallography Open Database and relaxing it with the learned potential PET-OMat"}, "ground_state": {"method": "r²SCAN", "program": "dft", "energy_above_hull_meV_per_atom": 0, "band_gap_eV": 0.74, "band_gap_with_spin_orbit_eV": 0.7, "magnetic_order": "none"}, "run_times": {"this_property": ["HSE06 single point with band energies, 2 runs (12 atoms): 23 s (25 k-points, bands at 2 k-points) and 36 s (64 k-points, bands at 4 k-points) on 16 vCPUs (AMD EPYC).", "HSE06+SOC single point with band energies (12 atoms, 25 k-points, bands at 2 k-points): 78 s on 32 vCPUs (AMD EPYC).", "Together these used 57 vCPU-minutes."]}}